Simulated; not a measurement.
{"formula": "EuCo2Al9", "space_group": "P6/mmm", "property": "surface energy and work function", "of": {"face": "(1 0 -1 0)", "terminations": ["EuAl, with 2 Al at 1.45 Å beneath it as cut", "2 Al, with Co at 0.81 Å beneath it as cut"]}, "method": {"name": "r²SCAN on a slab", "program": "dft", "known_error": "In our r²SCAN tests on four faces of Fe and Ni, work functions were 0.25 to 1.0 eV too low, and Fe's mean surface energy matched measurement; other magnets' are untested."}, "notes": ["The slab was started in the crystal's magnetic order, and no other was tried at the face.", "The surface stress is rough: in our test on one face of a metal, it went from 0.8 to 1.9 N/m with the mesh and the thickness.", "The moments are sizes, for each element's outermost atoms, however deep those lie. Each is within a sphere whose radius is about 0.4 of its atom's shortest bond, so a change in that bond at the face changes the value by that alone.", "The cut breaks 19.8 Al–Al (2.80 to 2.90 Å), 19.8 Eu–Al (3.49 Å) and 3.3 Co–Al (2.26 Å) bonds per nm², for the two new faces together.", "The slab's two sides differ, so its energy and stress are their means, and any pair of numbers is in the order of the terminations.", "The slab is bare and stoichiometric. A learned potential (PET-OMat) chose its cut and starting positions, from which r²SCAN relaxed it, with its middle held. A reconstruction may have been missed, and no other thickness was tried.", "The remaining notes are on the crystal's structure and ground state.", "r²SCAN puts Eu's filled 4f levels too high, which narrows the gap of a compound of divalent Eu or closes it, and its volume can be 5% too small.", "r²SCAN can choose the wrong magnetic order in a metal."], "caution": "The crystal's structure or ground state is in some doubt; see the notes after the results.", "values": {"mean_surface_energy_J_per_m2": 1.39, "work_function_eV": [3.87, 4.13], "mean_tensile_surface_stress_averaged_over_directions_N_per_m": 0.7, "outer_atoms_move_out_from_slab_middle_A": [{"Eu": -0.5, "Al": 0.12}, {"Al": -0.14}], "moment_within_spheres_of_topmost_atoms_μB": [{"Eu": 6.88}, {"Eu": 6.89}], "their_moment_within_spheres_in_the_crystal_μB": [{"Eu": 6.92}, {"Eu": 6.92}]}, "structure": {"cell": {"a": 7.818, "c": 3.882}, "sites": [["Eu", "1a", 0, 0, 0], ["Co", "2c", "1/3", "2/3", 0], ["Al", "3f", 0.5, 0, 0], ["Al", "6m", 0.2141, 0.4282, 0.5]], "relaxed_in": "r²SCAN", "starting_structure": "a measured one from the Crystallography Open Database", "slab": {"atoms": 24, "thickness_A": 13.5, "surface_cell": {"a": 3.88, "b": 7.82, "gamma": 90.0}}}, "ground_state": {"method": "r²SCAN", "program": "dft", "energy_above_hull_meV_per_atom": 0, "magnetic_order": "ferromagnetic", "kind_of_order_is_decided_in_this_method": false}, "notes_on_the_results": {"notes": ["Another cut of this face gives 1.43 J/m².", "The remaining notes are on the crystal's structure and ground state.", "The magnetic order is undecided, since the lowest states are too close to rank with confidence."]}, "run_times": {"this_property": ["The learned potential PET-OMat, first guess at the structure, which DFT may not use (12 atoms): 7 s on 4 vCPUs (AMD EPYC).", "The learned potential PET-OMat, screening and relaxations of candidate slabs, 3 runs (at most 96 atoms): from 70 s (1 face) to 3.1 min (9 faces) on 16 vCPUs (AMD EPYC), summing to 5.9 min.", "r²SCAN relaxation in a fixed cell, 5 runs (spin-polarised, cell with vacuum): from 82 s (36 atoms, 25 k-points, 5 steps) to 4.0 min (48 atoms, 30 k-points, 5 steps) on 16 vCPUs (Intel Xeon), summing to 12 min.", "r²SCAN single point, 9 runs (spin-polarised): from 12 s (12 atoms, 833 k-points) to 4.5 min (48 atoms, 56 k-points, cell with vacuum) on 16 vCPUs (Intel Xeon), summing to 19 min.", "Together these used 10 vCPU-hours.", "These runs were for 5 cuts of its faces together."]}}